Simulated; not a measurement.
{"formula": "Rb2Pu2SnSe6", "space_group": "C2/m", "property": "electric field gradients and quadrupole couplings", "method": {"name": "r²SCAN+rVV10", "program": "dft", "known_error": "In our tests on 74 crystals, none a known magnet or with a U, 83 quadrupole couplings lay typically 10% from the measured ones, but small ones can be far off, and in four salts with nearly degenerate d orbitals Fe's Mössbauer splittings were mostly 1.6 to 3 times too large."}, "notes": ["The gradients are for atoms at rest. Vzz is the tensor's principal value of largest size. A coupling is the size of eQVzz/h, for the isotope's tabulated quadrupole moment Q (Stone, IAEA, INDC(NDS)-0833, 2021). A site's number counts its element's sites in the structure's order.", "Spin–orbit coupling is left out, which can move the gradients at and beside Pu and Sn. In our tests it moved some heavy elements' by next to nothing, and Bi's in Bi₂Se₃ by over half.", "The gradients are those of the magnetic state, whose order, uneven filling of the orbitals or slight distortion can give a site a gradient or an asymmetry that the structure's symmetry forbids. Where it makes a site's atoms differ, the largest is given. An NQR line leaves out the hyperfine field of that order, which would split it.", "The remaining notes are on the crystal's structure and ground state.", "A partly filled 5f shell has several states in r²SCAN, and a calculation can end in one that is up to 0.1 eV per atom above the lowest, with another gap and another ranking of the magnetic orders.", "r²SCAN puts the filled 5f levels of plutonium too high and the empty ones too low, which can close a gap, and then makes its magnetic order unreliable.", "r²SCAN+rVV10 can give a metal moments that are too large, or that the real one lacks, and can choose the wrong order."], "caution": "Some of these results are doubtful; see the notes after them.", "values": {"sites": {"Rb": {"Vzz_1e21_V_per_m2": -4.71, "asymmetry": 0.08, "Vzz_axis": "at 47° to its shortest bond (to Se)", "isotope": "87Rb", "quadrupole_coupling_size_MHz": 15.2, "highest_NQR_line_MHz": 7.62}, "Pu": {"Vzz_1e21_V_per_m2": null}, "Sn": {"Vzz_1e21_V_per_m2": -3.47, "asymmetry": 0.6}, "Se1": {"Vzz_1e21_V_per_m2": 20.8, "asymmetry": 0.02}, "Se2": {"Vzz_1e21_V_per_m2": 18.6, "asymmetry": 0.09}}}, "structure": {"cell": {"a": 7.303, "b": 12.413, "c": 8.401, "beta": 107.13}, "sites": [["Rb", "4g", 0, 0.1711, 0], ["Pu", "4h", 0, 0.3322, 0.5], ["Sn", "2c", 0, 0, 0.5], ["Se", "4i", 0.2452, 0, 0.3105], ["Se", "8j", 0.2263, 0.158, 0.694]], "relaxed_in": "r²SCAN+rVV10", "starting_structure": "a calculated one from the Alexandria database"}, "ground_state": {"method": "r²SCAN+rVV10", "program": "dft", "energy_above_hull_meV_per_atom": 59, "magnetic_order": "ferromagnetic", "kind_of_order_is_decided_in_this_method": false}, "notes_on_the_results": {"notes": ["In 10²¹ V/m², Vzz comes out as +17.9 (asymmetry 0.19) at Pu. That isn't given as a value, since the f shell may be partly filled, and this calculation can't be relied on for which of its orbitals are filled.", "At Sn, Se1 and Se2, a coarser mesh of k-points may change the gradient by up to a quarter, or by 0.04 × 10²¹ V/m² where it is small.", "The remaining notes are on the crystal's structure and ground state.", "The ground state's moments on plutonium are the spins alone, without the orbital moments that spin–orbit coupling brings. The real moments on plutonium, and their order, may be quite different, or they may vanish.", "The magnetic order is undecided, since the lowest states are too close to rank with confidence.", "The ground state's bands, in r²SCAN+rVV10, touch or overlap only slightly, and that functional can close a real gap.", "Spin–orbit coupling takes the ground state's density of states at the Fermi level from 0.05 to 0.34 per eV per atom."]}, "run_times": {"this_property": ["r²SCAN+rVV10 single point with electric field gradients, 2 runs (11 atoms, spin-polarised): 2.3 min (240 k-points) and 6.2 min (567 k-points) on 16 vCPUs (Intel Xeon)."]}}